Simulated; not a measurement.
{"formula": "ErMoO4Cl", "space_group": "C2/m", "property": "band gap under pressure", "method": {"name": "r²SCAN, from cells of slightly less and more volume with the shape and atoms relaxed, at 0 K", "program": "our DFT code", "known_error": "In our tests of r²SCAN on nine mostly stiff crystals without moments, the gap's dE/d ln V was on average 1.0 eV from the measured one and its dE/dP 7 meV per GPa, though a soft crystal's error per GPa can be many times that; none of those tests used our PAW files with 4f in the core."}, "notes": ["With 4f held in the core, the band edges are those of the other electrons, and the real crystal may have a 4f level between them.", "The remaining notes are on the crystal's structure and ground state.", "Er is calculated as trivalent, with its 4f electrons held in the core, so their moment and levels are left out. Its PAW file is pslibrary's, regenerated with an added f projector that was set by agreement with VASP.", "The gap in r²SCAN is usually too narrow, but the 4f levels that are left out, above all Pr's and Tb's, can really lie inside a wide gap, and make the real one narrower still."], "caution": "Some of these results are doubtful; see the notes after them.", "structure": {"cell": {"a": 10.157, "b": 7.162, "c": 6.785, "beta": 107.41}, "sites": [["Er", "4i", 0.2229, 0, 0.1105], ["Mo", "4i", 0.3626, 0, 0.7314], ["O", "4i", 0.2954, 0, 0.4636], ["O", "4i", 0.4569, 0, 0.1989], ["O", "8j", 0.2006, 0.309, 0.1534], ["Cl", "4i", 0.0093, 0, 0.7645]], "relaxed_in": "r²SCAN", "starting_structure": "a calculated one from the Materials Project"}, "values": {"gap_slope_with_pressure_meV_per_GPa": 2.1, "gap_slope_with_log_volume_eV": -0.17, "least_direct_gap_slope_with_log_volume_eV": -0.87, "hydrostatic_bulk_modulus_GPa": 82.2}, "ground_state": {"method": "r²SCAN", "program": "our DFT code", "energy_above_hull_meV_per_atom": 0, "band_gap_eV": 2.91, "magnetic_order_without_4f_moments": "none"}, "notes_on_the_results": {"notes": ["With 2% less and more volume (steps of 0.02 in ln V), and the shape and atoms relaxed, the pressure changes by +1.71 and −1.58 GPa, which is a bulk modulus of 82.2 GPa. Each 1% of volume changes a by 0.22%, b by 0.35% and c by 0.40%, and the angles too.", "The r²SCAN gap changes by +7 meV when squeezed and by 0 meV when stretched, so dE/d ln V is −0.17 eV and dE/dP is 2.1 meV per GPa. The two sides differ, so that slope is rough.", "The least direct gap changes by +20 meV when squeezed and by −15 meV when stretched, so its dE/d ln V is −0.87 eV and its dE/dP is 10.5 meV per GPa.", "A slope of under 1 eV in the volume is within the method's error, so even its sign is unsure."]}, "run_times": {"this_property": ["Our DFT code, r²SCAN relaxation in a fixed cell, 9 runs (14 atoms, 180 k-points): from 14 s (3 steps) to 29 s (6 steps) on 16 vCPUs (AMD EPYC), summing to 3.1 min.", "Our DFT code, r²SCAN single point with band energies, 3 runs (14 atoms, 48 k-points, bands at 56 k-points): 6 to 9 s each on 16 vCPUs (AMD EPYC), summing to 22 s.", "Together these used 55 vCPU-minutes."]}}